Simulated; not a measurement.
{"formula": "VIr", "space_group": "Cmmm", "property": "surface energy and work function", "of": {"face": "(0 1 0)", "terminations": ["Ir, with Ir at 0.45 Å beneath it as cut", "2 V, with Ir at 1.46 Å beneath it as cut"]}, "method": {"name": "r²SCAN on a slab", "program": "dft", "known_error": "In our r²SCAN tests on four faces of Fe and Ni, work functions were 0.25 to 1.0 eV too low, and Fe's mean surface energy matched measurement; other magnets' are untested."}, "notes": ["The slab was started in the crystal's magnetic order, and no other was tried at the face.", "The surface stress is rough: in our test on one face of a metal, it went from 0.8 to 1.9 N/m with the mesh and the thickness.", "The cut breaks 49.5 V–Ir (2.64 to 2.65 Å) and 6.2 Ir–Ir (2.92 Å) bonds per nm², for the two new faces together.", "The slab's two sides differ, so its energy and stress are their means, and any pair of numbers is in the order of the terminations.", "The slab is bare and stoichiometric. A learned potential (PET-OMat) chose its cut and starting positions, from which r²SCAN relaxed it, with its middle held. A reconstruction may have been missed, and no other thickness was tried.", "The values leave out spin–orbit coupling."], "caution": "The crystal's structure or ground state is in some doubt; see the notes after the results.", "values": {"mean_surface_energy_J_per_m2": 3.25, "work_function_eV": [4.66, 4.68], "mean_tensile_surface_stress_averaged_over_directions_N_per_m": 1.6, "outer_atoms_move_out_from_slab_middle_A": [{"Ir": -0.2}, {"V": -0.01}]}, "structure": {"cell": {"a": 5.745, "b": 6.731, "c": 2.811}, "sites": [["V", "4g", 0.2034, 0, 0], ["Ir", "4j", 0, 0.2832, 0.5]], "relaxed_in": "r²SCAN", "starting_structure": "a measured one from the Crystallography Open Database", "slab": {"atoms": 16, "thickness_A": 13.5, "surface_cell": {"a": 2.81, "b": 5.74, "gamma": 90.0}}}, "ground_state": {"method": "r²SCAN", "program": "dft", "energy_above_hull_meV_per_atom": 0, "magnetic_order": "antiferromagnetic", "kind_of_order_is_decided_in_this_method": false}, "notes_on_the_results": {"notes": ["Another cut of this face gives 3.3 J/m².", "The remaining notes are on the crystal's structure and ground state.", "The magnetic order is undecided, since the lowest states are too close to rank with confidence. DFT often gives a metal weak moments that the real one lacks, so this one's may not be real."]}, "run_times": {"this_property": ["The learned potential PET-OMat, first guess at the structure, which DFT may not use (4 atoms): 9 s on 4 vCPUs (Intel Xeon).", "The learned potential PET-OMat, screening and relaxations of candidate slabs, 3 runs (at most 96 atoms): from 24 s (1 face) to 2.1 min (12 faces) on 16 vCPUs (AMD EPYC), summing to 3.4 min.", "r²SCAN relaxation in a fixed cell, 6 runs (spin-polarised, cell with vacuum): from 1.7 min (12 atoms, 117 k-points, 4 steps) to 9.3 min (32 atoms, 39 k-points, 5 steps) on 16 vCPUs (AMD EPYC), summing to 31 min.", "r²SCAN single point, 10 runs (spin-polarised): from 49 s (4 atoms, 4,000 k-points) to 27 min (32 atoms, 100 k-points, cell with vacuum) on 16 vCPUs, summing to 52 min.", "r²SCAN relaxation in a fixed cell, with its SCF unconverged (12 atoms, 117 k-points, spin-polarised, cell with vacuum): 3.8 min on 16 vCPUs (AMD EPYC).", "Together these used 24 vCPU-hours.", "These runs were for 6 cuts of its faces together."]}}